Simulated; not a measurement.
{"formula": "Ba3Ti2O7", "space_group": "Fmm2", "property": "point defect", "of": {"defect": "interstitial H"}, "method": {"name": "HSE06 supercell at one k-point, with the atoms held where r²SCAN left them after a search in PBEsol, and corrected for its size", "program": "VASP 6.6.1, with our DFT code for the band gap and the permittivities, and pydefect 0.10.1 for the correction", "known_error": "Hydrogen's levels were 0.09 eV from measured ones on average in eight semiconductors, though in wide gaps it came out deep where a shallow state is also seen."}, "notes": ["Charges from +1 to −1 were calculated, in a supercell of 108 atoms whose images lie 12.1 Å apart. There, at one mean-value k-point, away from Γ, VASP relaxed eleven defect structures with PBEsol, and then, with r²SCAN, the best at each charge that the defect held. A relaxation stops, often at its first step in the second functional, once it is predicted to gain under 4 meV more in the first or 8 meV in the second, and that gain is counted. One that runs out of steps may have up to 50 meV left. The size correction (after Kumagai and Oba) uses a static permittivity of 27 to 50 by axis.", "Only its likeliest places were calculated, so a lower one may have been missed. Only the nearest neighbours are listed, so longer bonds may be left out.", "In such a compound of Ti, HSE06's gap may be too wide as well as too narrow, and the levels' depths err with it.", "The remaining notes are on the crystal's structure and ground state.", "The gap in r²SCAN is typically 20 to 30% too narrow, by our tests."], "structure": {"cell": {"a": 5.697, "b": 21.234, "c": 5.714}, "sites": [["Ba", "4a", 0, 0, 0], ["Ba", "8c", 0, 0.1835, 0.0014], ["Ti", "8c", 0, 0.095, 0.4882], ["O", "4a", 0, 0, 0.5147], ["O", "8c", 0, 0.1861, 0.5142], ["O", "16e", 0.245, 0.0945, 0.2659]], "relaxed_in": "r²SCAN", "starting_structure": "a calculated one from the Materials Project"}, "values": {"host_band_gap_eV": 3.87, "stable_charges": [1, -1], "transition_levels": [{"charges": "+1/-1", "above_valence_band_eV": 3.37, "below_conduction_band_eV": 0.49}]}, "ground_state": {"method": "r²SCAN", "program": "our DFT code", "energy_above_hull_meV_per_atom": 5, "magnetic_order": "none"}, "notes_on_the_results": {"notes": ["VASP then ran HSE06 on four of the defect's structures and on the perfect cell, with the atoms held. Those are the states that were stable in r²SCAN or might become so, and the hybrid hasn't tested any other charge. The valence-band top is the perfect cell's highest level, moved by r²SCAN's step from its k-point to the true top, and the gap of 3.9 eV is HSE06's by our DFT code.", "As the Fermi level rises through the gap, the defect's charge goes from +1 to −1. (+1/−1) lies 3.37 eV above the valence-band top and 0.49 eV below the conduction-band bottom. It takes more than one electron at once (negative U), and there the charge 0 lies 0.28 eV higher.", "Counting from the valence-band top, the study from r²SCAN's energies, in the same gap, has (+1/−1) at 3.28 eV.", "At a charge of +1, it has 1 O at 0.95 Å. At a charge of −1, it has 4 Ba at 2.40 to 2.43 Å and 4 O at 2.58 to 2.62 Å."]}, "run_times": {"this_property": ["Our DFT code, r²SCAN single point (12 atoms, 64 k-points): 15 s on 4 vCPUs (Intel Xeon Platinum 8375C).", "Our DFT code, HSE06 single point with band energies (12 atoms, 64 k-points, bands at 2 k-points): 19 min on 16 vCPUs (AMD EPYC).", "Our DFT code, r²SCAN single point with band energies (12 atoms, 135 k-points, bands at 4 k-points): 16 s on 4 vCPUs (AMD EPYC).", "Our DFT code, r²SCAN DFPT Γ-point phonons, permittivity and Born charges with their ground state (12 atoms, 96 k-points, further k-points of its own for the field's response): 36 s on 16 vCPUs (AMD EPYC).", "pydefect, finite-size charge corrections, 17 runs: 2 to 4 s each on 4 vCPUs, summing to 45 s.", "Its runs, timed or not, include those on the perfect crystal, and the semilocal search for the defect's structures."]}}